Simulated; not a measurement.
{"material": "amorphous Si₅₉H₂₉C₁₂ at 2.250 g/cm³", "nominal_atomic_percent": {"C": 12.0, "H": 29.0, "Si": 59.0}, "how_its_cells_were_made": "Learned potentials (NEPs) cooled 6 melts of about 124 atoms (starting temperature 2600 to 3200 K) at 6.2 to 28 K/ps, at the stated density. Of several coolings of each, the amorphous one of lowest energy was annealed by the learned potential PET-MAD. The amorphous ones were 6 from NEP89. VASP, in r²SCAN+rVV10 without spin, then relaxed each glass's atoms at 0 K. Springs hindered gas molecules from forming while it was hot. The density is an input. So fast a quench leaves far more dangling bonds than a real film has, and the composition may really crystallise or unmix.", "caution": "Some of these results are doubtful; see the notes after them.", "remarks": ["Some of these results are doubtful; see the notes after them."], "cell": "Number 6 of 6. One cell's values scatter about the glass's.", "atoms_in_the_cell": {"C": 15, "H": 36, "Si": 73}, "structure": {"method": "A learned potential's quench, last relaxed in r²SCAN+rVV10 by our DFT code.", "cubic_cell_side_angstrom": 11.871, "positions_angstrom": {"C": [[5.5, 1.24, 9.08], [5.88, 1.73, 7.66], [3.08, 7.56, 3.71], [5.52, 8.18, 3.36], [3.12, 11.68, 10.75], [1.05, 9.61, 9.92], [2.25, 9.57, 0.79], [3.94, 9.04, 9.83], [5.3, 9.94, 0.31], [4.11, 8.68, 3.64], [4.74, 10.07, 9.01], [2.94, 11.85, 7.64], [4.99, 9.57, 7.6], [6.05, 7.35, 4.5], [3.57, 5.83, 8.08]], "H": [[5.78, 9.01, 11.87], [6.24, 0.87, 7.06], [6.18, 9.04, 3.19], [3.17, 6.98, 4.63], [2.0, 10.49, 1.35], [4.21, 5.26, 5.23], [4.06, 9.49, 7.03], [2.67, 10.78, 7.59], [2.91, 11.28, 3.08], [3.94, 6.76, 7.66], [5.47, 6.44, 4.61], [2.06, 7.96, 3.68], [3.52, 3.12, 7.57], [7.14, 10.27, 8.77], [4.41, 5.15, 8.24], [5.9, 7.18, 8.5], [2.02, 9.37, 5.97], [5.67, 10.23, 7.06], [5.92, 10.78, 11.84], [3.19, 6.88, 2.86], [4.61, 8.2, 10.02], [6.34, 5.77, 6.61], [5.93, 7.9, 5.45], [3.8, 7.64, 0.43], [6.37, 0.66, 9.45], [2.25, 4.49, 5.3], [5.45, 8.58, 7.6], [1.45, 6.65, 6.51], [5.27, 9.93, 1.39], [3.82, 9.4, 2.87], [2.9, 5.37, 7.36], [5.53, 7.6, 2.43], [2.52, 8.81, 1.51], [5.7, 10.11, 9.53], [4.11, 9.25, 4.58], [11.61, 1.94, 6.16]], "Si": [[10.11, 6.65, 10.61], [8.96, 7.1, 2.31], [7.23, 1.66, 3.92], [11.22, 7.2, 2.77], [3.64, 0.44, 5.95], [11.43, 9.57, 8.81], [8.08, 9.25, 9.25], [1.23, 0.71, 8.13], [7.4, 2.82, 7.74], [1.54, 3.97, 9.83], [11.26, 8.4, 4.81], [0.2, 5.04, 3.11], [1.32, 11.48, 10.21], [8.39, 1.21, 0.56], [9.42, 4.58, 9.77], [3.66, 3.16, 2.91], [1.54, 2.13, 3.43], [8.62, 8.99, 1.05], [4.47, 2.48, 6.61], [9.39, 1.79, 2.6], [8.99, 8.62, 5.5], [11.83, 6.74, 6.46], [3.09, 1.2, 0.11], [10.84, 7.39, 8.47], [4.12, 6.36, 11.62], [7.78, 11.02, 1.69], [9.03, 11.32, 3.58], [11.09, 0.38, 3.42], [1.15, 5.08, 1.03], [5.92, 11.74, 2.82], [2.13, 11.85, 4.21], [10.62, 10.01, 0.41], [8.7, 7.74, 7.62], [9.69, 0.85, 10.59], [3.6, 10.03, 11.46], [2.28, 8.38, 9.49], [6.42, 6.01, 11.39], [8.43, 2.74, 5.68], [0.23, 3.41, 11.68], [6.9, 6.25, 7.91], [9.21, 1.62, 8.48], [10.85, 4.61, 6.07], [4.78, 3.95, 4.83], [8.98, 5.07, 1.16], [11.84, 6.95, 0.41], [0.95, 3.85, 4.97], [2.62, 6.07, 9.71], [3.45, 3.24, 10.96], [10.41, 1.49, 5.38], [0.91, 10.13, 5.3], [6.45, 2.46, 0.42], [4.76, 1.49, 1.7], [7.98, 7.76, 11.05], [9.5, 11.86, 6.89], [8.79, 4.87, 4.76], [11.56, 0.23, 11.84], [7.88, 6.97, 4.33], [6.76, 4.57, 1.37], [0.74, 9.01, 11.71], [6.76, 3.96, 3.69], [4.09, 11.83, 9.14], [1.04, 1.67, 1.15], [5.86, 11.74, 5.09], [3.41, 4.58, 1.02], [0.97, 3.02, 7.79], [7.97, 10.74, 5.54], [9.81, 3.36, 11.66], [5.56, 2.81, 10.19], [9.8, 10.45, 10.14], [9.98, 4.05, 2.93], [10.58, 3.47, 8.09], [11.65, 11.07, 7.08], [7.09, 4.52, 9.43]]}}, "density": {"method": "It's an input.", "g_per_cm3": 2.25}, "pressure": {"method": "The static pressure at that density, in r²SCAN+rVV10 by our DFT code.", "known_error": "It was within 1.5 GPa of VASP's in 19 films. It depends on the quench, and isn't a prediction of a deposited film's stress.", "gpa": 4.8}, "thermal_conductivity": {"method": "Calculated by the harmonic theory of Allen and Feldman, in r²SCAN+rVV10 without spin, by our plane-wave PAW DFT code. That relaxed the cell's atoms again at its volume, to 0.003 eV/Å, and found its force constants by perturbation theory, at 500 eV and the k-point (¼, ¼, ¼). They were interpolated to 4×4×4 wavevectors. The long-ranged forces of the Born charges are left out in this cell, where the filled and empty levels at that k-point, which may be a defect's, lie within 0.5 eV, and the levels there are smeared by 0.05 eV. A mode's diffusivity sums its couplings to the others by the heat flux, and we gave that sum's delta function a Gaussian's standard deviation of 1.2 meV, which is four spacings of the lower half of the modes. The modes have Bose–Einstein statistics, and the structure is frozen at every temperature. Anharmonicity, the long free paths of sound waves, any electrons' heat and a film's interfaces are left out.", "known_error": "It failed its check, and can read far too low. For 17 films of silicon nitride, silicon and carbon at room temperature, it gave a median 0.7 of the measured value, and 0.4 to 1.0 for eight in ten. It told them apart no better than one constant does. Hydrogenated silicon came out at a third of the measured value, and a bulk diamond-like carbon at under a tenth. Three carbon films read 0.8 to 1.5 at room temperature, and 0.4 to 0.9 at 100 K.", "at_300_k_w_per_m_k": 0.558, "along_x_y_and_z_at_300_k_w_per_m_k": [0.562, 0.59, 0.522], "by_temperature_w_per_m_k": {"100 K": 0.336, "150 K": 0.437, "200 K": 0.497, "250 K": 0.534, "300 K": 0.558, "400 K": 0.586, "500 K": 0.6, "600 K": 0.608}}, "notes_on_the_results": {"caution": ["Some or all of this glass's cells have partly unmixed, into domains about as wide as a cell. So the values can depend on the cell's size, and needn't be a uniform glass's."], "remarks": ["The cells together hold free molecules, which a real film might lose: 1 C3H8, 2 CH4."]}, "run_times": ["r²SCAN+rVV10 relaxation, perturbation theory and Allen–Feldman sums in our DFT code (124 atoms): 1,354 s on 16 vCPUs (AMD EPYC)."]}